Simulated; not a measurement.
{"formula": "Zn2SnSe4", "space_group": "I-4", "property": "band gap", "method": {"name": "HSE06, without phonons or spin–orbit coupling, but for the values that name the coupling", "program": "dft", "known_error": "In our tests on 150 semiconductors to which it gave 1 to 4 eV, HSE06 missed the measured gap by 0.3 eV on average, and was up to about 1 eV too narrow in ionic ones."}, "notes": ["The change that spin–orbit coupling makes to the gap is from HSE06 made self-consistent with it.", "In our tests on 16 gaps under 4 eV, HSE06 with the coupling was 0.2 eV narrower than measured on average, and it can be 1 eV narrower in an ionic crystal."], "structure": {"cell": {"a": 5.586, "c": 11.244}, "sites": [["Zn", "2a", 0, 0, 0], ["Zn", "2c", 0, 0.5, 0.25], ["Sn", "2b", 0, 0, 0.5], ["Se", "8g", 0.2277, 0.2586, 0.8634]], "relaxed_in": "r²SCAN+rVV10", "starting_structure": "a calculated one from the Alexandria database"}, "values": {"band_gap_eV": 1.77, "gap_type": "direct", "valence_top_at": "Γ", "conduction_bottom_at": "Γ", "least_direct_gap_eV": 1.77, "band_gap_with_spin_orbit_eV": 1.63, "least_direct_gap_with_spin_orbit_eV": 1.63}, "ground_state": {"method": "r²SCAN+rVV10", "program": "dft", "energy_above_hull_meV_per_atom": 27, "band_gap_eV": 1.25, "band_gap_with_spin_orbit_eV": 1.14, "magnetic_order": "none"}, "run_times": {"this_property": ["HSE06 single point with band energies (7 atoms, 5×5×5 k-mesh, bands at 3 k-points): 26 s on 16 vCPUs (AMD EPYC).", "HSE06 single point (7 atoms, 3×3×3 k-mesh): 10 s on 16 vCPUs (AMD EPYC).", "HSE06+SOC single point (7 atoms, 3×3×3 k-mesh): 44 s on 16 vCPUs (AMD EPYC).", "Together these used 21 vCPU-minutes."]}}